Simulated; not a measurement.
{"formula": "CrAs4", "space_group": "C2/c", "property": "electric field gradients and quadrupole couplings", "method": {"name": "r²SCAN", "program": "dft", "known_error": "In our tests on 74 crystals, none a known magnet or with a U, 83 quadrupole couplings lay typically 10% from the measured ones, but small ones can be far off, and in four salts with nearly degenerate d orbitals Fe's Mössbauer splittings were mostly 1.6 to 3 times too large."}, "notes": ["The gradients are for atoms at rest. Vzz is the tensor's principal value of largest size. A coupling is the size of eQVzz/h, for the isotope's tabulated quadrupole moment Q (Stone, IAEA, INDC(NDS)-0833, 2021). A site's number counts its element's sites in the structure's order.", "The remaining notes are on the crystal's structure and ground state.", "r²SCAN puts the magnetic metals Cr, Fe and Co too low in energy beside many of their compounds, so one that has been made can seem unstable, most of all where that element is among its competing phases.", "r²SCAN can give a metal moments that are too large, or that the real one lacks, and can choose the wrong order."], "caution": "Some of these results are doubtful; see the notes after them.", "structure": {"cell": {"a": 5.609, "b": 11.683, "c": 6.691, "beta": 113.17}, "sites": [["Cr", "4e", 0, 0.0773, 0.25], ["As", "8f", 0.2319, 0.2672, 0.8142], ["As", "8f", 0.24, 0.4294, 0.3377]], "relaxed_in": "r²SCAN", "starting_structure": "a calculated one from the Alexandria database"}, "values": {"sites": {"Cr": {"Vzz_1e21_V_per_m2": 1.49, "asymmetry": 0.25, "isotope": "53Cr", "quadrupole_coupling_size_MHz": 5.41, "highest_NQR_line_MHz": 2.73}, "As1": {"Vzz_1e21_V_per_m2": -14.0, "asymmetry": 0.13, "isotope": "75As", "quadrupole_coupling_size_MHz": 105, "highest_NQR_line_MHz": 52.8}, "As2": {"Vzz_1e21_V_per_m2": -23.8, "asymmetry": 0.45, "Vzz_axis": "at 37° to its shortest bond (to Cr)", "isotope": "75As", "quadrupole_coupling_size_MHz": 179, "highest_NQR_line_MHz": 92.6}}}, "ground_state": {"method": "r²SCAN", "program": "dft", "energy_above_hull_meV_per_atom": 59, "magnetic_order": "antiferromagnetic"}, "notes_on_the_results": {"notes": ["By Löwdin's projections, As1's p orbital along the axis of Vzz holds 1.26 electrons, and the two across it 1.02 each on average; As2's p orbital along the axis of Vzz holds 1.41 electrons, and the two across it 1.03 each on average. These counts move charge from anions to cations, so they compare only between sites with like neighbours, and to about 0.03 electron. In our tests such counts followed large changes of a gradient, but not always those of about 10%.", "At Cr, a coarser mesh of k-points may change the gradient by up to a quarter, or by 0.04 × 10²¹ V/m² where it is small.", "The gradients are those of the magnetic state, whose order, uneven filling of the orbitals or slight distortion can give a site a gradient or an asymmetry that the structure's symmetry forbids. Where it makes a site's atoms differ, the largest is given. Vzz runs from −14.0 to −13.1 at As1. An NQR line leaves out the hyperfine field of that order, which would split it.", "The remaining notes are on the crystal's structure and ground state.", "Against the structure on which the magnetic orders were first compared, the lowest one's relaxation strains the crystal by up to 1.2%."]}, "run_times": {"this_property": ["r²SCAN single point with electric field gradients, 2 runs (20 atoms, spin-polarised): 3.6 min (240 k-points) and 11 min (540 k-points) on 16 vCPUs (Intel Xeon).", "r²SCAN single point (20 atoms, 300 k-points, spin-polarised): 2.4 min on 16 vCPUs (AMD EPYC).", "Together these used 4.5 vCPU-hours."]}}